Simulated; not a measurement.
{"formula": "Pb4(BO3)2(SO4)", "space_group": "P2_1/c", "property": "an insulator's quasiparticle gap, as photoemission measures it", "method": {"name": "G₀W₀, starting from the crystal as relaxed in r²SCAN", "program": "dft", "settings": {"start": "r²SCAN"}, "as_run": ["G₀W₀ from r²SCAN, by the DFT code, on the structure that r²SCAN relaxed in the DFT code, with the screening's full dependence on frequency and without spin–orbit coupling or phonons."], "by_quantity": ["band gap, least direct gap: G₀W₀ from r²SCAN"], "in_general": "One step of many-body perturbation theory corrects a starting functional's band edges for screened exchange and correlation. Excitons, phonons and spin–orbit coupling, which usually lower absorption edges, are left out. Started from r²SCAN it averaged 0.1 eV above 24 simple solids' measured gaps, and started from HSE06 0.3, scattering by 0.2. From r²SCAN, shallow filled d levels left gaps too narrow, by 1.4 eV in CuCl and 0.5 in ZnO, probably partly because our basis is incomplete. The DFT code calculates the quasiparticle levels. Our own scripts extrapolate them in plane waves and k-points, interpolate the corrections onto the crystal's denser bands, and for heavy atoms may estimate spin–orbit coupling from its effect in r²SCAN."}, "notes": ["G₀W₀ from r²SCAN, by the DFT code, on the structure that r²SCAN relaxed in the DFT code, with the screening's full dependence on frequency and without spin–orbit coupling or phonons."], "structure": {"cell": {"a": 6.983, "b": 15.913, "c": 9.572, "beta": 109.64}, "sites": [["Pb", "4e", 0.0023, 0.1816, 0.4241], ["Pb", "4e", 0.138, 0.062, 0.7944], ["Pb", "4e", 0.35, 0.0682, 0.2014], ["Pb", "4e", 0.4535, 0.6718, 0.9118], ["B", "4e", 0.2044, 0.2447, 0.2267], ["B", "4e", 0.267, 0.5025, 1.0003], ["S", "4e", 0.289, 0.6326, 0.5109], ["O", "4e", 0.0594, 0.2015, 0.7439], ["O", "4e", 0.0925, 0.5961, 0.5051], ["O", "4e", 0.1819, 0.5095, 0.8475], ["O", "4e", 0.2316, 0.0676, 0.5736], ["O", "4e", 0.257, 0.2445, 0.1014], ["O", "4e", 0.2835, 0.1828, 0.3337], ["O", "4e", 0.2983, 0.7236, 0.5514], ["O", "4e", 0.3173, 0.624, 0.3649], ["O", "4e", 0.3904, 0.5667, 0.0764], ["O", "4e", 0.4569, 0.5898, 0.6287]], "relaxed_in": "r²SCAN", "starting_structure": "a measured one from the Crystallography Open Database"}, "values": {"band_gap_by_G₀W₀_from_r²SCAN_in_eV": 5.02, "least_direct_gap_by_G₀W₀_from_r²SCAN_in_eV": 5.15, "excess_of_the_least_direct_gap_over_the_band_gap_by_G₀W₀_from_r²SCAN_in_eV": 0.13}, "notes_on_the_results": {"notes": ["Band gap by G₀W₀: 5.02 eV, indirect, from the zone-boundary point k = (0, 0.5, 0.5) to Γ. The least direct gap is 5.15 eV, at Γ. Here k is in the reciprocal axes of the conventional cell.", "In r²SCAN, G₀W₀'s two edge states lie 3.49 eV apart. With bare exact exchange in place of r²SCAN's exchange and correlation they would lie 10.9 eV apart, so screening takes back 5.9 eV. The quasiparticles' weights Z are 0.79 at the top and 0.84 at the bottom.", "Convergence: 6 k-points, with the screening and the empty bands cut off at 100 eV, give an unconverged 4.54 eV. Extrapolating the mesh, from 3 and 6 points, changes that by −0.01 eV. Extrapolating the basis, by runs with harder PAW files and cutoffs of up to 260 eV on a coarser mesh, and by a remainder that is fitted to higher cutoffs in small cells, changes it by +0.49 eV. The numerical error is about ±0.09 eV, mostly from the basis.", "Spin–orbit coupling narrows r²SCAN's gap by 0.27 eV, and with its effect on each edge G₀W₀ would give about 4.76 eV."], "on_the_method": {"caveats": ["The numerical error is about ±0.09 eV, mostly from the basis."], "uncertainty_of_the_calculation": {"band gap": "0.09 eV"}}}, "run_times": {"this_calculation": ["G₀W₀@r²SCAN quasiparticle energies with their ground state, 5 runs (68 atoms): from 71 s (2 k-points, 2,767 bands, 105 eV screening cutoff) to 12 min (2 k-points, 9,856 bands, 260 eV screening cutoff) on 60 vCPUs (AMD EPYC), summing to 20 min.", "G₀W₀@r²SCAN quasiparticle energies with their ground state (68 atoms, 2 k-points, 2,531 bands, 100 eV screening cutoff): 59 s on 16 vCPUs (AMD EPYC).", "r²SCAN single point with band energies (68 atoms, 12 k-points, bands at 3 k-points): 15 s on 16 vCPUs (AMD EPYC).", "r²SCAN+SOC single point with band energies (68 atoms, 12 k-points, with a search for the band edges over many further k-points): 2.9 min on 16 vCPUs (Intel Xeon).", "Together these used 21 vCPU-hours."]}}